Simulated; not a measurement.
{"formula": "CuGaSeS", "space_group": "I2_12_12_1", "property": "point defect", "of": {"defect": "S vacancy"}, "method": {"name": "HSE06 supercell at one k-point, with the atoms held where r²SCAN left them after a search in PBEsol, and corrected for its size", "program": "VASP 6.6.1, with our DFT code for the band gap and the permittivities, and pydefect 0.10.1 for the correction", "known_error": "Seven anion vacancies' levels were 0.5 eV from measured ones on average."}, "notes": ["Charges from +2 to −2 were calculated, in a supercell of 48 atoms whose images lie 10.2 Å apart. There, at one mean-value k-point, away from Γ, VASP relaxed 13 defect structures with PBEsol, and then, with r²SCAN, the best at each charge that the defect held. A relaxation stops, often at its first step in the second functional, once it is predicted to gain under 4 meV more in the first or 8 meV in the second, and that gain is counted. One that runs out of steps may have up to 50 meV left. The size correction (after Kumagai and Oba) uses a static permittivity of 10.4 to 11.2 by axis.", "VASP then ran HSE06 on six of the defect's structures and on the perfect cell, with the atoms held. Those are the states that were stable in r²SCAN or might become so, and the hybrid hasn't tested any other charge. The valence-band top is the perfect cell's highest level, moved by r²SCAN's step from its k-point to the true top, and the gap of 1.7 eV is HSE06's by our DFT code.", "The remaining notes are on the crystal's structure and ground state.", "r²SCAN puts Cu's and Ag's filled d levels too high, so such a compound's gap is typically 0.6 to 1.1 eV too narrow, and can close."], "caution": "Some of these results are doubtful; see the notes after them.", "structure": {"cell": {"a": 5.437, "b": 5.477, "c": 10.821}, "sites": [["Cu", "4c", 0, 0.25, 0.1101], ["Ga", "4c", 0, 0.25, 0.6216], ["Se", "4a", 0.7593, 0, 0.25], ["S", "4b", 0.25, 0.9949, 0]], "relaxed_in": "r²SCAN", "starting_structure": "a calculated one from the Materials Project"}, "values": {"host_band_gap_eV": 1.74, "stable_charges": null, "transition_levels": [{"charges": "+2/0", "above_valence_band_eV": null, "below_conduction_band_eV": null}, {"charges": "0/-2", "above_valence_band_eV": null, "below_conduction_band_eV": null}]}, "ground_state": {"method": "r²SCAN", "program": "our DFT code", "energy_above_hull_meV_per_atom": 8, "magnetic_order": "none"}, "notes_on_the_results": {"notes": ["The study in r²SCAN has these doubts. At a charge of −1 the search missed a lower structure, that of the next charge, so its energy and levels aren't settled. That charge may be the lowest in mid-gap, so the energy there isn't settled. A separate search, for the crystal's doping limits, found this defect lower, with a formation energy at the valence-band top of 3.00 eV at a charge of −1. So which charges are stable isn't settled, nor is any level or energy that this undercuts. The hybrid ran only on its structures, so a level beside a charge of 0, −1 and −2 isn't settled here either.", "As the Fermi level rises through the gap, the defect's charge seems to go from +2 to 0, then −2. (+2/0) isn't settled, and came out 0.19 eV above the valence-band top and 1.55 eV below the conduction-band bottom. It takes more than one electron at once (negative U), and there the charge +1 lies 1.09 eV higher. (0/−2) isn't settled, and came out 1.48 eV above the valence-band top and 0.26 eV below the conduction-band bottom. It takes more than one electron at once (negative U), and there the charge −1 lies 0.19 eV higher.", "Counting from the valence-band top, the study from r²SCAN's energies, in the same gap, has (+2/0) at 0.19 eV; (0/−2) at 1.42 eV. Not all of that study's levels are settled.", "At a charge of +2, its 2 nearest Cu (at first 2.28 Å away) move about 0.65 Å outwards, and its 2 nearest Ga (at first 2.32 Å away) move about 0.7 Å outwards. At a charge of 0, its 2 nearest Cu (at first 2.28 Å away) move about 0.6 Å outwards, and its 2 nearest Ga (at first 2.32 Å away) move about 0.45 Å inwards. At a charge of −2, its 2 nearest Cu (at first 2.28 Å away) move about 0.7 Å inwards, and its 2 nearest Ga (at first 2.32 Å away) move about 0.45 Å inwards.", "That near the valence-band top, and at so high a charge, (+2/0) may not lie in the gap at all, given the error of the correction for the cell's size. That near the conduction-band bottom, and at so high a charge, (0/−2) may not lie in the gap at all, given the error of the correction for the cell's size."]}, "run_times": {"this_property": ["Our DFT code, r²SCAN single point (8 atoms, 72 k-points): 7 s on 4 vCPUs (Intel Xeon 6975P-C).", "Our DFT code, HSE06 single point with band energies (8 atoms, 5×5×5 k-mesh, bands at 1 k-point): 80 s on 16 vCPUs (AMD EPYC).", "Our DFT code, r²SCAN single point with band energies (8 atoms, 128 k-points, bands at 4 k-points): 19 s on 4 vCPUs (AMD EPYC).", "Our DFT code, r²SCAN DFPT Γ-point phonons, permittivity and Born charges with their ground state (8 atoms, 128 k-points, 10×10×10 k-mesh for the density and further k-points of its own for the field's response): 81 s on 16 vCPUs (AMD EPYC).", "pydefect, finite-size charge corrections, 22 runs: 2 to 3 s each on 4 vCPUs, summing to 48 s.", "Its runs, timed or not, include those on the perfect crystal, and the semilocal search for the defect's structures."]}}